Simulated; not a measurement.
{"formula": "RbKF2", "space_group": "R-3m", "property": "spin–orbit splittings at the band edges", "method": {"name": "r²SCAN with spin–orbit coupling", "program": "dft", "known_error": "In our tests on 11 semiconductors with no atom heavier than tellurium, r²SCAN's split-off energies were typically 5% under the measured ones (in Carrier and Wei, arXiv:cond-mat/0403409), while its gaps are usually too narrow, and its spin splittings have had only one test against measurement (Sakano et al., arXiv:1205.3005)."}, "notes": ["The bands, and so the gap, were made self-consistent with spin–orbit coupling, with no atom moved.", "The crystal has an inversion, which with time reversal keeps every level twofold, so no band's spins are split.", "Coordinates of k are in the reciprocal axes of the conventional cell.", "The remaining notes are on the crystal's structure and ground state.", "The gap of a halide in r²SCAN is typically 25 to 35% too narrow, by our tests."], "structure": {"cell": {"a": 3.867, "c": 19.02}, "sites": [["Rb", "3a", 0, 0, 0], ["K", "3b", 0, 0, 0.5], ["F", "6c", 0, 0, 0.2451]], "relaxed_in": "r²SCAN", "starting_structure": "a calculated one from the Alexandria database"}, "values": {"r²SCAN_gap_without_the_coupling_eV": 6.65, "r²SCAN_gap_with_the_coupling_eV": 6.62, "valence_top_at": "zone-boundary point k = (0, 0.5, 1)", "conduction_bottom_at": "Γ", "valence_spin_splitting_meV": 0, "valence_spin_splitting_coefficient_α_eV_Å": 0, "conduction_spin_splitting_meV": 0, "conduction_spin_splitting_coefficient_α_eV_Å": 0}, "ground_state": {"method": "r²SCAN", "program": "dft", "energy_above_hull_meV_per_atom": 5, "magnetic_order": "none"}, "notes_on_the_results": {"notes": ["Without the coupling, the valence edge at the zone-boundary point k = (0, 0.5, 1) has three levels within 53 meV. With it, the second pair of levels there lies 61 meV lower than the first, and the third 77 meV lower. The closest fit to one threefold level has a split-off energy of 35 meV. That doesn't count as a value, since the fit misses one of the levels by 23 meV.", "Without the coupling, the conduction edge isn't a threefold level that lies clear of the other bands, so it gets no split-off energy."]}, "run_times": {"this_property": ["r²SCAN+SOC single point with band energies (4 atoms, 108 k-points, with a search for the band edges over many further k-points): 8 s on 4 vCPUs (Intel Xeon)."]}}